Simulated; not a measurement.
{"property": "capture of carriers at a defect's level", "host": "β-Si₃N₄", "formula": "Si3N4", "space_group": "P6_3/m", "defect": "an interstitial Rh", "symbol": "Rh_i", "level": "(-2/-3)", "series": ["Capture at the levels of Rh_i in β-Si₃N₄", "Capture at the (-2/-3) level of Rh_i in β-Si₃N₄, alone and with a neighbouring defect", "Capture at the (-2/-3) level of interstitials in β-Si₃N₄", "Capture at the (-2/-3) level of interstitial Rh, in several hosts"], "method": "Every value is calculated by DFT, and not measured, in our plane-wave PAW DFT code. Each is under its method's name: the screened hybrid HSE06; DD-r²SCAN, which is r²SCAN with a share of 1/ε∞ = 0.248 of unscreened exact exchange; the middle-range hybrid HISS; or plain r²SCAN, whose gap is too narrow. The cell has 168 sites, on r²SCAN's lattice, with one mean-value k-point and smooth cutoffs centred on 480 eV (HSE06 and HISS) and 510 eV (DD-r²SCAN and r²SCAN). Each charge's start came from a search of many sites, shapes and spins in r²SCAN and HSE06. HSE06 relaxed those starts. To find two states that a downhill path joins, one charge's structure is then given the other charge and relaxed. Each method relaxed both states at those spins, and followed each along the line through the minima, with closed shells kept unpolarised. Lower electronic states were searched for at both minima's structures, and not at the other points. The points take a looser SCF tolerance than the default, which moved a test's energy by under 0.2 meV. Where the carrier leaves its orbital on the defect, the difference of the two curves is extended as a straight line. Levels have Kumagai and Oba's correction (Phys. Rev. B 89, 195205), and count from that method's own band edges. The ions beyond the cell are added, as a second vibration that a point charge displaces, to the relaxation energies, Huang–Rhys factors, light, barriers and cross-sections. Cross-sections follow Alkauskas, Yan and Van de Walle (Phys. Rev. B 90, 075202), on each method's anharmonic curves. All take HSE06's electron–phonon coupling with the bands within 26 meV of the edge, uncorrected for the cell's charge, and a point charge's Sommerfeld factor at HSE06's harmonic mean mass. That analysis is by our own code. There is no spin–orbit coupling, dispersion term, vibrational entropy or narrowing of the gap by vibrations.", "lab_check": {"result": "This kind missed most of the marks that were set before it was compared with measurements. Only its levels passed. The figures are HSE06's, mostly for Si, Ge and GaN, and no gate oxide or silicon nitride was checked.", "levels": "Passed in HSE06 and DD-r²SCAN, and missed in the other two. 55 of 57 were found, and missed by 0.13 eV on average (10% of the gap), and by up to 0.67. DD-r²SCAN's missed by 0.13, HISS's by 0.18 and r²SCAN's by 0.28. Differences within a host missed by 0.14 eV, which is 90% of their mean size, though those over 0.2 eV had the right sign in 93% of pairs. The only three in oxides (Ga₂O₃ and ZnO) were all about 0.4 eV too shallow (34 to 71% of their depth). HSE06's gaps of GaN and AlN are 8% too narrow, and the other hybrids' 5 to 16% too wide. Oxides' gaps may be further off.", "relaxation_energies": "Missed. 20 were too large by 0.17 eV on average (53% of the measured mean), as an offset and not a factor, and the other hybrids' were larger still. In GaN about 0.07 eV of that comes from how the measured ones are defined. Changes within a host were good to 28%, and those over 0.1 eV had the right sign in 96% of pairs. Ten phonon energies were 37% too low, largely as they leave out the ions beyond the cell.", "light": "Missed. All 16 energies were too low, by 0.45 eV on average (17%; DD-r²SCAN's missed by 12% and HISS's by 11%) and by up to 1.3 in ZnO, though changes over 0.2 eV within a host all had the right sign. Ten widths in GaN were within 11% on average, but their order was unreliable.", "cross_sections": "Missed badly. 30 of 44 got a value. The 16 that release under three times their relaxation energy were off by a median factor of 10, and by up to 10⁵. The other 14 were off by a median factor of about 6,000, and by up to 10¹⁰ or more, nearly all too low, as were all 7 at attractive centres.", "barriers": "Missed. The cross-sections' own had a value for only 11, which missed by 0.02 eV on average, or as much as their size. Of the 16 classical barriers on the curves, 8 were under 0.1 eV, and the rest were 0.12 to 2.3 eV. So a high barrier or a small cross-section here doesn't show that the real capture is slow."}, "known_error": "A random sample, of 69 levels of 25 defects, was repeated in HSE06 in a cell about twice as large, at one k-point. In gaps over 2 eV the levels moved by 0.3% of the gap on average, the relaxation energies by 1.5% of their mean and the barriers by 5% of theirs. In narrower gaps those were 1.3%, 7% and 27%, the last mostly in a few cases. Cross-sections typically moved under twofold, but at worst by over 10⁵ (in Ge). By the later, fuller set of those repeats, about one in nine distances between the minima, and one in seven Huang–Rhys factors, moved by 10% or more. Searching 26 crossings in all coordinates changed their barriers by about 20% of their mean, and lowered 5 by over 0.1 eV. In a small cell, VASP's HSE06 repeated 172 sums of the two relaxation energies to 0.3% of their mean in the wider gaps, and to 0.5% in the narrower. In one more it ended in another electronic state, and was 55% higher. A barrier that rests on an extended curve is rough. Searching 47 defects again, with three times the random moves, found a state that was over 0.1 eV lower at 5 of their 154 stable charges (3%), all in oxides.", "definitions": "Q is the mass-weighted distance along the straight line from the higher charge's minimum (x = 0) to the lower's (x = 1). A charge's relaxation energy is its energy at the other's structure above its own minimum. Its phonon energy is from the cell's curvature along Q about that minimum, and its Huang–Rhys factor counts the phonons in its relaxation. A barrier on the curves is the least classical energy at which the two states meet, with the carrier at its band's edge. Tunnelling or a crossing off the line can make a real activation energy far lower, and a repulsive centre's field adds to it. Marcus's is (released − λ)²/4λ, for the mean relaxation energy λ, where the two are within twofold. A capture is inverted if it releases more than the final charge's relaxation energy. Light's energies are vertical ones, between the level and that band's edge. They're given where they lie in the gap and both charges keep the carrier on the defect, and don't show that it glows. A width is at half height, for a Gaussian. It takes one vibration along the line for all those in the cell, and so is narrower than they would give wherever soft and stiff ones both take part. A cross-section is for direct capture by many phonons alone, into one final structure, and is the coefficient over √(3kT/m), with the density-of-states mass. It leaves out capture through excited or hydrogen-like states, other vibrations, Auger capture and light, so a real one can be far larger. The carrier is taken to be in its band, though many oxides trap holes by themselves. A host's atom between the sites, with an empty site beside it, has sometimes just swung aside by about 1 Å, with its bonds whole. A small v is a vacancy.", "notes_with_values_in_HSE06_unless_they_name_another_method": ["Some of these results are doubtful; see the notes after them."], "band_gap_eV": {"HSE06": 5.77, "DD-r²SCAN": 6.95, "HISS": 6.62, "r²SCAN": 4.99}, "level_above_valence_band_eV": {"HSE06": 4.36, "DD-r²SCAN": 5.05, "HISS": 5.04, "r²SCAN": 3.76}, "distance_between_the_minima_u½Å": {"HSE06": 1.65, "DD-r²SCAN": 2.02, "HISS": 2.05, "r²SCAN": 1.92}, "longest_move_of_an_atom_Å": {"HSE06": 0.22, "DD-r²SCAN": 0.27, "HISS": 0.27, "r²SCAN": 0.25}, "part_of_each_relaxation_energy_from_ions_beyond_the_cell_eV": 0.21, "states": [{"charge": -2, "net_spin_μB": 1, "structure_in_HSE06": "One Rh lies between the sites, with 4 Si at 2.40 to 2.46 Å and 7 N at 2.56 to 2.90 Å.", "relaxation_energy_eV": {"HSE06": 0.9, "DD-r²SCAN": 0.99, "HISS": 1.01, "r²SCAN": 0.87}, "phonon_energy_meV": {"HSE06": 44, "DD-r²SCAN": 41, "HISS": 40, "r²SCAN": 38}, "Huang_Rhys_factor": {"HSE06": 17.0, "DD-r²SCAN": 21.0, "HISS": 22.0, "r²SCAN": 19.0}}, {"charge": -3, "net_spin_μB": 0, "structure_in_HSE06": "One Rh lies between the sites, with 4 Si at 2.32 to 2.46 Å and 7 N at 2.59 to 2.93 Å. Of the host's other atoms, these have drawn together: Si–N from 3.11 to 1.89 Å.", "relaxation_energy_eV": {"HSE06": 1.23, "DD-r²SCAN": 1.42, "HISS": 1.49, "r²SCAN": 1.25}, "phonon_energy_meV": {"HSE06": 68, "DD-r²SCAN": 65, "HISS": 67, "r²SCAN": 62}, "Huang_Rhys_factor": {"HSE06": 17.0, "DD-r²SCAN": 20.0, "HISS": 21.0, "r²SCAN": 18.0}}], "electron_capture": {"reaction": "Rh_i(-2) + e⁻ → Rh_i(-3)", "centre": "repulsive", "energy_released_eV": {"HSE06": 1.41, "DD-r²SCAN": 1.9, "HISS": 1.58, "r²SCAN": 1.22}, "barrier_on_the_curves_eV": {"HSE06": 0.01, "DD-r²SCAN": 0.04, "HISS": 0.0, "r²SCAN": 0.0}, "Marcus's_barrier_eV": {"HSE06": 0.03, "DD-r²SCAN": 0.1, "HISS": 0.02, "r²SCAN": 0.01}, "emitted_light_eV": {"HSE06": 0.18, "DD-r²SCAN": 0.48, "HISS": 0.1}, "absorbed_light_that_frees_the_carrier_eV": {"HSE06": 2.31, "DD-r²SCAN": 2.89, "HISS": 2.59, "r²SCAN": 2.1}, "doubts_on_the_cross_section": "A point charge overstates the repulsion of so heavy or weakly screened a carrier.", "direct_multiphonon_cross_section_at_300_K_cm²": {"HSE06": 1.2e-19, "DD-r²SCAN": 7.3e-20, "HISS": 1.9e-19, "r²SCAN": 1.8e-19}, "its_range_among_the_hybrids_in_decades": 0.4, "in_HSE06": {"coupling_eV_per_u½Å": 0.053, "coupling_taken_at": "Rh_i(-3)", "Sommerfeld_factor_at_300_K": 1.1e-05, "coefficient_at_300_K_cm³_per_s": 1.6e-12, "cross_section_cm²": {"150 K": 3.7e-21, "450 K": 5.5e-19}, "its_activation_energy_near_300_K_eV": 0.11}}, "hole_capture": {"reaction": "Rh_i(-3) + h⁺ → Rh_i(-2)", "centre": "attractive", "energy_released_eV": {"HSE06": 4.36, "DD-r²SCAN": 5.05, "HISS": 5.04, "r²SCAN": 3.76}, "barrier_on_the_curves_eV": {"HSE06": "over 2.5", "DD-r²SCAN": "over 2.5", "HISS": "over 2.5", "r²SCAN": "over 2.5"}, "Marcus's_barrier_eV": {"HSE06": "over 2.5", "DD-r²SCAN": "over 2.5", "HISS": "over 2.5", "r²SCAN": 1.73}, "emitted_light_eV": {"HSE06": 3.46, "DD-r²SCAN": 4.06, "HISS": 4.03, "r²SCAN": 2.89}, "its_width_at_0_K_eV": {"HSE06": 0.55, "DD-r²SCAN": 0.54, "HISS": 0.54, "r²SCAN": 0.52}, "absorbed_light_that_frees_the_carrier_eV": {"HSE06": 5.58, "DD-r²SCAN": 6.48, "HISS": 6.53}, "doubts_on_the_cross_section": "In HSE06 the capture releases over three times its relaxation energy, where one vibration gives far too little, and other routes usually take over. An attractive centre often captures much faster through its hydrogen-like states.", "direct_multiphonon_cross_section_at_300_K_cm²": {"HSE06": "under 1e-24", "DD-r²SCAN": "under 1e-24", "HISS": "under 1e-24", "r²SCAN": "under 1e-24"}, "in_HSE06": {"coupling_eV_per_u½Å": 0.019, "coupling_taken_at": "Rh_i(-2)", "Sommerfeld_factor_at_300_K": 62.0}}, "agreement_between_methods": {"the_level_lies": {"in the gap's upper half": "HSE06, DD-r²SCAN, HISS and r²SCAN"}, "the_lower_barrier_on_the_curves_is": {"the electron's": "HSE06, DD-r²SCAN, HISS and r²SCAN"}, "the_electron's_capture_is": {"inverted": "HSE06, DD-r²SCAN and HISS", "not inverted": "r²SCAN"}, "the_hole's_capture_is": {"inverted": "HSE06, DD-r²SCAN, HISS and r²SCAN"}, "range_of_λ_among_the_hybrids_as_percent_of_its_mean": 16}, "atoms_in_HSE06": {"orbital_that_takes_the_carrier": "By Löwdin's projections at x = 0.5 and one k-point, which can make like atoms differ, it has 26% on Rh1 (mostly s), 15% on N1 (mostly p), 8% on Si3 (mostly p), 8% on Si2 (mostly p), 6% on Si1 (mostly p) and 6% on N2 (mostly p), and 2% on the half of the atoms that is furthest from the defect.", "bonds_and_near_distances_that_change_most_Å_from_-2_to_-3": ["Si4–N1 2.296 → 1.894", "N1–Rh1 2.632 → 2.799", "Si4–N4 1.829 → 1.989", "Si3–N1 1.841 → 1.927", "Si2–N1 1.840 → 1.926", "Si3–Rh1 2.464 → 2.379"], "columns": "atom | place at x = 0, in Å from the defect's middle | move to x = 1, in Å | moments at x = 0 and 1, in μB | Bader charges likewise", "nearest_atoms": ["Rh1 | 0.00 0.00 0.00 | 0.04 0.01 0.00 | 0.12 0.00 | -0.92 -1.27", "Si1 | 1.75 1.64 0.00 | -0.02 -0.05 0.00 | 0.07 0.00 | 3.02 3.00", "Si2 | 1.86 -0.90 1.34 | -0.02 0.04 -0.06 | 0.09 0.00 | 2.90 2.73", "Si3 | 1.86 -0.90 -1.34 | -0.02 0.04 0.06 | 0.09 0.00 | 2.90 2.73", "N1 | 2.63 0.10 0.00 | 0.20 0.08 0.00 | 0.21 0.00 | -2.25 -2.34", "N2 | 0.67 -2.23 1.54 | 0.01 -0.04 0.01 | 0.06 0.00 | -2.36 -2.37", "N3 | 0.67 -2.24 -1.54 | 0.01 -0.04 -0.01 | 0.06 0.00 | -2.36 -2.37", "Si4 | 4.60 1.27 0.00 | -0.16 -0.10 0.00 | 0.03 0.00 | 3.16 3.17", "N4 | 6.08 2.34 0.00 | -0.03 -0.01 0.00 | 0.00 0.00 | -2.38 -2.35"]}, "curves_in_HSE06": {"columns": "x | Q in u½Å | the cell's energy in eV above its own minimum, of Rh_i(-2) | of Rh_i(-3). Brackets mark a point that the curve leaves out, as one charge's electrons are changing their state there or before it, and a dash one that wasn't obtained.", "points": ["-1.99 | -3.29 | 2.606 | –", "-1.47 | -2.42 | 1.401 | (4.044)", "-0.97 | -1.60 | 0.603 | 2.973", "-0.47 | -0.78 | 0.141 | 1.914", "0.00 | 0.00 | 0.000 | 1.021", "0.25 | 0.41 | 0.040 | 0.623", "0.50 | 0.83 | 0.160 | 0.302", "0.75 | 1.24 | 0.370 | 0.083", "1.00 | 1.65 | 0.691 | 0.000", "1.33 | 2.20 | 1.375 | 0.191", "1.57 | 2.60 | 2.159 | 0.645", "1.81 | 2.98 | 3.268 | 1.454", "2.02 | 3.34 | 4.744 | 2.665"]}, "host_crystal": {"primitive_cell_Å": ["0.0000 0.0000 -2.9061", "3.8027 -6.5865 0.0000", "-7.6055 0.0000 0.0000"], "supercell_matrix": [[0, 2, 1], [0, 1, -1], [-4, -1, 0]], "nearest_image_Å": 13.2, "means_over_directions_in_r²SCAN": {"optical_permittivity": 4.02, "static_permittivity": 7.75, "mean_longitudinal_optical_phonon_meV": 130}, "masses_of_one_band_and_valley_in_HSE06": {"electron": {"density_of_states": 0.71, "harmonic_mean": 0.47}, "hole": {"density_of_states": 1.0, "harmonic_mean": 0.96}}}, "notes_on_the_results": {"notes_with_values_in_HSE06_unless_they_name_another_method": ["Rh_i(-2) is never the lowest charge (a negative U), by at least 0.59 eV: -1 and -3 are equal at 4.97 eV from the valence band's edge.", "The search for starts, in HSE06 or r²SCAN, met a state a little under its own lowest Rh_i(-3), at this charge or another, in which the host had rearranged further or another defect had formed. That state wasn't taken as a start."]}, "run_times": ["HSE06 relaxation and search for lower electronic states in our DFT code, 3 runs (169 atoms): 20 to 35 s each on one H200.", "HSE06 in our DFT code: both charges' relaxations, the points of both curves, and the searches for lower electronic states (169 atoms): 152 s on one H200.", "HSE06 relaxation of the perfect supercell, and band edges in the primitive cell, in our DFT code (168 atoms): 27 s on one H200.", "HSE06 electron–phonon couplings with the band edges in our DFT code (169 atoms): 106 s on one H100.", "DD-r²SCAN in our DFT code: both charges' relaxations, the points of both curves, and the searches for lower electronic states (169 atoms): 184 s on one H200.", "DD-r²SCAN relaxation of the perfect supercell, and band edges in the primitive cell, in our DFT code (168 atoms): 17 s on one H200.", "HISS in our DFT code: both charges' relaxations, the points of both curves, and the searches for lower electronic states (169 atoms): 192 s on one H200.", "HISS relaxation of the perfect supercell, and band edges in the primitive cell, in our DFT code (168 atoms): 37 s on one H200.", "r²SCAN in our DFT code: both charges' relaxations, the points of both curves, and the searches for lower electronic states (169 atoms): 580 s on 32 vCPUs (AMD EPYC).", "r²SCAN relaxation of the perfect supercell, and band edges in the primitive cell, in our DFT code (168 atoms): 12 s on 32 vCPUs (AMD EPYC)."]}